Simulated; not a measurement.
{"formula": "TiCoRhGe", "space_group": "F-43m", "property": "magnetocrystalline anisotropy and orbital moments", "method": {"name": "r²SCAN with spin–orbit coupling, by second variation with a local stand-in for r²SCAN's exchange–correlation kernel in the spins' response", "program": "dft", "known_error": "On 20 ferromagnetic metals in our tests, given their measured structures and orders, it had the measured easy direction for 15 and the anisotropy constant within a factor of two for 10, but another order can reverse its sign."}, "notes": ["These values belong to the calculated collinear order, which may well not be the real one, and another order would have others.", "The finest k-mesh has 5,832 points, with 43 empty bands and a smearing of 0.1 eV.", "By its cubic symmetry the crystal has no anisotropy of second order.", "The remaining notes are on the crystal's structure and ground state.", "r²SCAN puts the magnetic metals Cr, Fe and Co too low in energy beside many of their compounds, so one that has been made can seem unstable, most of all where that element is among its competing phases.", "r²SCAN can give a metal moments that are too large, or that the real one lacks, and can choose the wrong order."], "caution": "Some of these results are doubtful; see the notes after them.", "structure": {"cell": {"a": 5.991}, "sites": [["Ti", "4a", 0, 0, 0], ["Co", "4c", 0.25, 0.25, 0.25], ["Rh", "4d", 0.75, 0.75, 0.75], ["Ge", "4b", 0.5, 0.5, 0.5]], "relaxed_in": "r²SCAN", "starting_structure": "a calculated one from the Alexandria database"}, "values": {"anisotropy_constant_MJ_per_m3": null}, "ground_state": {"method": "r²SCAN", "program": "dft", "energy_above_hull_meV_per_atom": 34, "magnetic_order": "ferromagnetic"}, "notes_on_the_results": {"notes": ["The cell in which it was calculated lacks the crystal's cubic symmetry, so the constant below is only that cell's error, and isn't given as a value.", "Spin–orbit coupling is added to the collinear state by second variation. In r²SCAN the spin moments within atomic spheres are Ti 0.07, Co 1.62, Rh 0.33, Ge 0.05 μB. The net spin moment gives μ₀M = 0.43 T. The magnetic atoms are taken to be those of Co.", "The spins come out lying in the plane at right angles to c. Along c they cost 0.0000 meV per magnetic atom more, so K = −0.0001 MJ/m³, to within about 0.0286 from the k-points and their smearing. K is too near its error, so which direction is easier isn't settled.", "In meV per magnetic atom, the energy along a less that along c is made of +0.0000 from spin–orbit coupling in second variation and +0.0000 from the dipolar fields of every atom's moment (without a sample's shape). Half the change in each element's spin–orbit energy is Ti +0.0000, Co +0.0000, Rh +0.0000, Ge +0.0000. That splits what two elements cause together equally between them, and would add up to the first part if second order were exact.", "Orbital moments within atomic spheres, in second variation, with the spins along c and then along a, and positive where parallel to the atom's spin: Ti 0.006 and 0.006; Co 0.039 and 0.039; Rh 0.008 and 0.008 μB.", "The anisotropy field 2|K|/M would be 0.0008 T, but no field, magnetic hardness or energy product is given as a value, since K's sign isn't settled.", "The DFT code's own check of how the spins respond is poor here, so second variation may be far off a self-consistent result.", "The remaining notes are on the crystal's structure and ground state.", "The crystal's relaxation moved far from the starting structure.", "The crystal's relaxation began in space group I-4m2 with 4 atoms in the primitive cell, and ended within 0.03 Å of the higher symmetry of space group F-43m."]}, "run_times": {"this_property": ["r²SCAN single point with force-theorem magnetic anisotropy, 2 runs (4 atoms, 9×9×9 k-mesh, spin-polarised): 78 s and 3.5 min (18×18×18 k-mesh for the non-self-consistent bands) on 4 vCPUs (Intel Xeon).", "pymatgen, Ewald sums of magnetic dipoles: 1 s on 4 vCPUs (Intel Xeon).", "Together these used 19 vCPU-minutes."]}}